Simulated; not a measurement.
{"material": "amorphous Ti₀.₇Nd₀.₃O₁.₈₅ on GaN", "family": "amorphous insulators on GaN and silicon carbide", "design": {"channel": "GaN", "host": "Ti", "guest": "Nd", "share": 0.3, "nitrogen": 0}, "what": "one periodic stack of amorphous Ti₀.₇Nd₀.₃O₁.₈₅ and GaN(0001), with two interfaces", "formula": "Ga120Nd12Ti28H18N120O83", "method": "Quenched from the melt with the learned potential PET-MAD, and partly relaxed in r²SCAN (our DFT code) with the channel's inner planes held. The barriers use this stack's line-up, HSE06 edges for the channel, and dielectric-dependent PBE0 edges for the vibrating glass. The channel is two mirrored halves, whose backs are capped with hydrogen and face each other across a gap.", "check_against_measurements": {"summary": "Barriers for holes were compared with 18 photoemission values from three groups, mostly of simple oxides on GaN. A change of insulator within one group's values was 0.63 eV off, against 1.03 eV for predicting no change, but among the metal oxides alone it was hardly better than predicting no change. Barriers for electrons failed the same check (1.6 eV off, no better than no change), and oxynitrides, the interface's own dipole and the other properties are unchecked.", "properties": {"barrier for holes": {"bar": "missed, with an error in a change of 0.63 eV, where 0.5 was allowed and predicting no change gives 1.03", "least_change_taken_as_resolved": "0.65 eV"}}, "failed": {"barrier for electrons": "an error in a change of 1.63 eV, against a bar of 0.50 and 1.60 for predicting no change"}}, "known_limit": "Against 12 measured cases on GaN and SiC, ten of this method's conduction edges were within about 0.8 eV, as often high as low. MgO's was about 3 eV too low, and that of an oxide of Al and Ti 1.5 eV too high. So a change in the barrier for electrons between insulators was no better than predicting none. Where our DFT code holds a lanthanide's 4f shell in the core, it uses pslibrary's PAW files with an added f projector. That projector was set by agreement with VASP, so a repeat in VASP isn't wholly independent.", "caveats": ["The learned potential treated Nd as La. DFT has Nd with its 4f shell in the core, so the edges leave out any 4f levels.", "By our own rule, a cell is partly crystallised if its cations' strongest Bragg peak is over half a perfect crystal's. Glassy ones have 0.15 to 0.4 of it, and some lie between.", "The hybrid's gaps of these glasses can miss those of real films by about 2 eV either way. Silica's is 9.9 eV against a measured 8.9 (Afanas'ev and Stesmans, 2000), and MgO's barriers on GaN are 2.3 eV for holes and 0.1 for electrons, against a measured 1.2 and 2.8 (Supardan and colleagues, 2019)."], "against_photoemission": "This very pair wasn't compared. In the check's TiO₂ on GaN, the insulator's conduction edge over the channel's valence edge is 0.53 eV above one group's measured value, and the barrier for holes is 0.34 eV above one group's measured value. This design may miss by another amount.", "quench_ps": 13.8, "partly_crystallised": false, "strongest_bragg_peak_of_the_cations": 0.362, "barriers_ev": {"electrons": 0.902, "holes": 0.905}, "r2scan_gap_at_one_k_point_ev": 2.368, "largest_force_left_ev_angstrom": 0.129, "structure_from_learned_potential": {"lattice_angstrom": [[9.567, 5.524, 0.0], [-9.567, 5.524, 0.0], [0.0, 0.0, 46.284]], "sites_fractional": [["Ga", 0.0039, 0.5007, 0.6068], ["Ga", 0.1726, 0.838, 0.6063], ["Ga", 0.0053, 0.0023, 0.6055], ["Ga", 0.1705, 0.3326, 0.6082], ["Ga", 0.3382, 0.6742, 0.6069], ["Ga", 0.3414, 0.172, 0.6052], ["Ga", 0.5032, 0.5038, 0.6064], ["Ga", 0.6689, 0.8346, 0.6044], ["Ga", 0.5051, 0.0054, 0.6063], ["Ga", 0.6713, 0.3388, 0.6051], ["Ga", 0.8343, 0.6657, 0.6058], ["Ga", 0.8372, 0.1719, 0.6042], ["N", 0.1691, 0.669, 0.593], ["N", 0.3374, 0.003, 0.5919], ["N", 0.1719, 0.1679, 0.5925], ["N", 0.3361, 0.5049, 0.5938], ["N", 0.5034, 0.8383, 0.5922], ["N", 0.5049, 0.3394, 0.5916], ["N", 0.6697, 0.6687, 0.5918], ["N", 0.8385, 0.0037, 0.5918], ["N", 0.6695, 0.1707, 0.592], ["N", 0.8392, 0.5021, 0.5918], ["N", 0.0029, 0.8338, 0.5932], ["N", 0.0066, 0.3361, 0.5923], ["Ga", 0.1668, 0.6667, 0.5505], ["Ga", 0.3338, 0.0003, 0.55], ["Ga", 0.1674, 0.1672, 0.5503], ["Ga", 0.3335, 0.5006, 0.5509], ["Ga", 0.5, 0.8339, 0.55], ["Ga", 0.5007, 0.3343, 0.5498], ["Ga", 0.6669, 0.6664, 0.5498], ["Ga", 0.8342, 0.0005, 0.5498], ["Ga", 0.6666, 0.1669, 0.5498], ["Ga", 0.8344, 0.5001, 0.5499], ["Ga", 0.0004, 0.8333, 0.5504], ["Ga", 0.0016, 0.3342, 0.5502], ["N", 0.0, 0.5, 0.5363], ["N", 0.1667, 0.8333, 0.5363], ["N", 0.0, 0.0, 0.5363], ["N", 0.1667, 0.3333, 0.5363], ["N", 0.3333, 0.6667, 0.5363], ["N", 0.3333, 0.1667, 0.5363], ["N", 0.5, 0.5, 0.5363], ["N", 0.6667, 0.8333, 0.5363], ["N", 0.5, 0.0, 0.5363], ["N", 0.6667, 0.3333, 0.5363], ["N", 0.8333, 0.6667, 0.5363], ["N", 0.8333, 0.1667, 0.5363], ["Ga", 0.0, 0.5, 0.494], ["Ga", 0.1667, 0.8333, 0.494], ["Ga", 0.0, 0.0, 0.494], ["Ga", 0.1667, 0.3333, 0.494], ["Ga", 0.3333, 0.6667, 0.494], ["Ga", 0.3333, 0.1667, 0.494], ["Ga", 0.5, 0.5, 0.494], ["Ga", 0.6667, 0.8333, 0.494], ["Ga", 0.5, 0.0, 0.494], ["Ga", 0.6667, 0.3333, 0.494], ["Ga", 0.8333, 0.6667, 0.494], ["Ga", 0.8333, 0.1667, 0.494], ["N", 0.1667, 0.6667, 0.4801], ["N", 0.3333, 1.0, 0.4801], ["N", 0.1667, 0.1667, 0.4801], ["N", 0.3333, 0.5, 0.4801], ["N", 0.5, 0.8333, 0.4801], ["N", 0.5, 0.3333, 0.4801], ["N", 0.6667, 0.6667, 0.4801], ["N", 0.8333, 1.0, 0.4801], ["N", 0.6667, 0.1667, 0.4801], ["N", 0.8333, 0.5, 0.4801], ["N", 0.0, 0.8333, 0.4801], ["N", 1.0, 0.3333, 0.4801], ["Ga", 0.1667, 0.6667, 0.4379], ["Ga", 0.3333, 1.0, 0.4379], ["Ga", 0.1667, 0.1667, 0.4379], ["Ga", 0.3333, 0.5, 0.4379], ["Ga", 0.5, 0.8333, 0.4379], ["Ga", 0.5, 0.3333, 0.4379], ["Ga", 0.6667, 0.6667, 0.4379], ["Ga", 0.8333, 1.0, 0.4379], ["Ga", 0.6667, 0.1667, 0.4379], ["Ga", 0.8333, 0.5, 0.4379], ["Ga", 0.0, 0.8333, 0.4379], ["Ga", 1.0, 0.3333, 0.4379], ["N", 0.0, 0.5, 0.424], ["N", 0.1667, 0.8333, 0.424], ["N", 0.0, 0.0, 0.424], ["N", 0.1667, 0.3333, 0.424], ["N", 0.3333, 0.6667, 0.424], ["N", 0.3333, 0.1667, 0.424], ["N", 0.5, 0.5, 0.424], ["N", 0.6667, 0.8333, 0.424], ["N", 0.5, 0.0, 0.424], ["N", 0.6667, 0.3333, 0.424], ["N", 0.8333, 0.6667, 0.424], ["N", 0.8333, 0.1667, 0.424], ["Ga", 0.0, 0.5, 0.3818], ["Ga", 0.1667, 0.8333, 0.3818], ["Ga", 0.0, 0.0, 0.3818], ["Ga", 0.1667, 0.3333, 0.3818], ["Ga", 0.3333, 0.6667, 0.3818], ["Ga", 0.3333, 0.1667, 0.3818], ["Ga", 0.5, 0.5, 0.3818], ["Ga", 0.6667, 0.8333, 0.3818], ["Ga", 0.5, 0.0, 0.3818], ["Ga", 0.6667, 0.3333, 0.3818], ["Ga", 0.8333, 0.6667, 0.3818], ["Ga", 0.8333, 0.1667, 0.3818], ["N", 0.1667, 0.6667, 0.3679], ["N", 0.3333, 1.0, 0.3679], ["N", 0.1667, 0.1667, 0.3679], ["N", 0.3333, 0.5, 0.3679], ["N", 0.5, 0.8333, 0.3679], ["N", 0.5, 0.3333, 0.3679], ["N", 0.6667, 0.6667, 0.3679], ["N", 0.8333, 1.0, 0.3679], ["N", 0.6667, 0.1667, 0.3679], ["N", 0.8333, 0.5, 0.3679], ["N", 0.0, 0.8333, 0.3679], ["N", 1.0, 0.3333, 0.3679], ["H", 0.3333, 1.0, 0.3459], ["H", 0.1667, 0.1667, 0.3459], ["H", 0.3333, 0.5, 0.3459], ["H", 0.5, 0.8333, 0.3459], ["H", 0.6667, 0.6667, 0.3459], ["H", 0.6667, 0.1667, 0.3459], ["H", 0.8333, 0.5, 0.3459], ["H", 0.0, 0.8333, 0.3459], ["H", 1.0, 0.3333, 0.3459], ["Ga", 0.9996, 0.4996, 0.0011], ["Ga", 0.1697, 0.8331, 0.0006], ["Ga", 0.0015, 0.0036, 0.9971], ["Ga", 0.1654, 0.3335, 0.9995], ["Ga", 0.3302, 0.6644, 0.9995], ["Ga", 0.3322, 0.1621, 0.001], ["Ga", 0.4954, 0.4929, 0.0012], ["Ga", 0.6612, 0.8324, 0.0001], ["Ga", 0.5006, 0.0001, 0.0036], ["Ga", 0.669, 0.334, 0.0018], ["Ga", 0.8294, 0.6663, 0.9967], ["Ga", 0.8291, 0.1624, 0.0004], ["N", 0.1662, 0.6658, 0.0144], ["N", 0.3333, 0.9995, 0.0157], ["N", 0.1672, 0.1676, 0.013], ["N", 0.3306, 0.4977, 0.0139], ["N", 0.495, 0.8294, 0.0146], ["N", 0.4994, 0.3292, 0.0147], ["N", 0.6625, 0.665, 0.0127], ["N", 0.8321, 0.9966, 0.013], ["N", 0.6693, 0.1683, 0.015], ["N", 0.8338, 0.5031, 0.0137], ["N", 0.9995, 0.8349, 0.0112], ["N", 0.9964, 0.3292, 0.0137], ["Ga", 0.1672, 0.6669, 0.0563], ["Ga", 0.333, 0.0, 0.057], ["Ga", 0.1665, 0.1667, 0.0556], ["Ga", 0.3327, 0.4997, 0.056], ["Ga", 0.4991, 0.8319, 0.0565], ["Ga", 0.4998, 0.3326, 0.0566], ["Ga", 0.6667, 0.6666, 0.0554], ["Ga", 0.8337, 0.9995, 0.0557], ["Ga", 0.6678, 0.1675, 0.0569], ["Ga", 0.8338, 0.5013, 0.0559], ["Ga", 0.9996, 0.8336, 0.0547], ["Ga", 0.9997, 0.3328, 0.056], ["N", 0.0, 0.5, 0.0699], ["N", 0.1667, 0.8333, 0.0699], ["N", 0.0, 0.0, 0.0699], ["N", 0.1667, 0.3333, 0.0699], ["N", 0.3333, 0.6667, 0.0699], ["N", 0.3333, 0.1667, 0.0699], ["N", 0.5, 0.5, 0.0699], ["N", 0.6667, 0.8333, 0.0699], ["N", 0.5, 0.0, 0.0699], ["N", 0.6667, 0.3333, 0.0699], ["N", 0.8333, 0.6667, 0.0699], ["N", 0.8333, 0.1667, 0.0699], ["Ga", 0.0, 0.5, 0.1122], ["Ga", 0.1667, 0.8333, 0.1122], ["Ga", 0.0, 0.0, 0.1122], ["Ga", 0.1667, 0.3333, 0.1122], ["Ga", 0.3333, 0.6667, 0.1122], ["Ga", 0.3333, 0.1667, 0.1122], ["Ga", 0.5, 0.5, 0.1122], ["Ga", 0.6667, 0.8333, 0.1122], ["Ga", 0.5, 0.0, 0.1122], ["Ga", 0.6667, 0.3333, 0.1122], ["Ga", 0.8333, 0.6667, 0.1122], ["Ga", 0.8333, 0.1667, 0.1122], ["N", 0.1667, 0.6667, 0.1261], ["N", 0.3333, 1.0, 0.1261], ["N", 0.1667, 0.1667, 0.1261], ["N", 0.3333, 0.5, 0.1261], ["N", 0.5, 0.8333, 0.1261], ["N", 0.5, 0.3333, 0.1261], ["N", 0.6667, 0.6667, 0.1261], ["N", 0.8333, 1.0, 0.1261], ["N", 0.6667, 0.1667, 0.1261], ["N", 0.8333, 0.5, 0.1261], ["N", 0.0, 0.8333, 0.1261], ["N", 1.0, 0.3333, 0.1261], ["Ga", 0.1667, 0.6667, 0.1683], ["Ga", 0.3333, 1.0, 0.1683], ["Ga", 0.1667, 0.1667, 0.1683], ["Ga", 0.3333, 0.5, 0.1683], ["Ga", 0.5, 0.8333, 0.1683], ["Ga", 0.5, 0.3333, 0.1683], ["Ga", 0.6667, 0.6667, 0.1683], ["Ga", 0.8333, 1.0, 0.1683], ["Ga", 0.6667, 0.1667, 0.1683], ["Ga", 0.8333, 0.5, 0.1683], ["Ga", 0.0, 0.8333, 0.1683], ["Ga", 1.0, 0.3333, 0.1683], ["N", 0.0, 0.5, 0.1822], ["N", 0.1667, 0.8333, 0.1822], ["N", 0.0, 0.0, 0.1822], ["N", 0.1667, 0.3333, 0.1822], ["N", 0.3333, 0.6667, 0.1822], ["N", 0.3333, 0.1667, 0.1822], ["N", 0.5, 0.5, 0.1822], ["N", 0.6667, 0.8333, 0.1822], ["N", 0.5, 0.0, 0.1822], ["N", 0.6667, 0.3333, 0.1822], ["N", 0.8333, 0.6667, 0.1822], ["N", 0.8333, 0.1667, 0.1822], ["Ga", 0.0, 0.5, 0.2245], ["Ga", 0.1667, 0.8333, 0.2245], ["Ga", 0.0, 0.0, 0.2245], ["Ga", 0.1667, 0.3333, 0.2245], ["Ga", 0.3333, 0.6667, 0.2245], ["Ga", 0.3333, 0.1667, 0.2245], ["Ga", 0.5, 0.5, 0.2245], ["Ga", 0.6667, 0.8333, 0.2245], ["Ga", 0.5, 0.0, 0.2245], ["Ga", 0.6667, 0.3333, 0.2245], ["Ga", 0.8333, 0.6667, 0.2245], ["Ga", 0.8333, 0.1667, 0.2245], ["N", 0.1667, 0.6667, 0.2383], ["N", 0.3333, 1.0, 0.2383], ["N", 0.1667, 0.1667, 0.2383], ["N", 0.3333, 0.5, 0.2383], ["N", 0.5, 0.8333, 0.2383], ["N", 0.5, 0.3333, 0.2383], ["N", 0.6667, 0.6667, 0.2383], ["N", 0.8333, 1.0, 0.2383], ["N", 0.6667, 0.1667, 0.2383], ["N", 0.8333, 0.5, 0.2383], ["N", 0.0, 0.8333, 0.2383], ["N", 1.0, 0.3333, 0.2383], ["H", 0.3333, 1.0, 0.2603], ["H", 0.1667, 0.1667, 0.2603], ["H", 0.3333, 0.5, 0.2603], ["H", 0.5, 0.8333, 0.2603], ["H", 0.6667, 0.6667, 0.2603], ["H", 0.6667, 0.1667, 0.2603], ["H", 0.8333, 0.5, 0.2603], ["H", 0.0, 0.8333, 0.2603], ["H", 1.0, 0.3333, 0.2603], ["O", 0.8403, 0.3279, 0.8545], ["O", 0.494, 0.9478, 0.915], ["O", 0.495, 0.8928, 0.7023], ["Ti", 0.9086, 0.7381, 0.8607], ["Nd", 0.8622, 0.5364, 0.9266], ["Ti", 0.9849, 0.1868, 0.9403], ["O", 0.7269, 0.6232, 0.7001], ["O", 0.9945, 0.9459, 0.8664], ["Ti", 0.9216, 0.2625, 0.8779], ["O", 0.0044, 0.483, 0.6468], ["O", 0.3656, 0.0491, 0.6915], ["O", 0.3323, 0.9329, 0.8129], ["Nd", 0.1977, 0.1526, 0.6803], ["Nd", 0.5367, 0.6371, 0.9283], ["O", 0.3625, 0.548, 0.8351], ["O", 0.6815, 0.0798, 0.7438], ["O", 0.6726, 0.3456, 0.6454], ["Ti", 0.4511, 0.7499, 0.7316], ["O", 0.1104, 0.3815, 0.8553], ["O", 0.4716, 0.4494, 0.9617], ["O", 0.5916, 0.4966, 0.8291], ["O", 0.5491, 0.828, 0.8298], ["O", 0.544, 0.2571, 0.8656], ["O", 0.867, 0.9299, 0.7557], ["Ti", 0.5593, 0.1144, 0.8892], ["O", 0.7441, 0.7793, 0.8573], ["O", 0.9767, 0.7445, 0.8981], ["Nd", 0.086, 0.7384, 0.7987], ["Nd", 0.2156, 0.494, 0.6797], ["Nd", 0.3114, 0.3756, 0.7515], ["O", 0.864, 0.4795, 0.6947], ["O", 0.8228, 0.6375, 0.6454], ["O", 0.2237, 0.7427, 0.6957], ["Ti", 0.5133, 0.3191, 0.9439], ["O", 0.3183, 0.6323, 0.9597], ["O", 0.0179, 0.057, 0.9581], ["Ti", 0.1607, 0.5142, 0.9384], ["Ti", 0.6577, 0.5053, 0.6662], ["Nd", 0.707, 0.4191, 0.7319], ["O", 0.2546, 0.6712, 0.8091], ["O", 0.1373, 0.3386, 0.9589], ["O", 0.3505, 0.1483, 0.9608], ["Ti", 0.3707, 0.9867, 0.9421], ["Ti", 0.8065, 0.3179, 0.8137], ["Nd", 0.1294, 0.149, 0.8271], ["O", 0.2886, 0.2972, 0.874], ["O", 0.9843, 0.3181, 0.6931], ["O", 0.6169, 0.7611, 0.7359], ["O", 0.229, 0.8588, 0.9628], ["O", 0.5483, 0.344, 0.6915], ["O", 0.528, 0.5165, 0.6464], ["O", 0.5276, 0.0198, 0.9641], ["O", 0.1126, 0.6153, 0.9123], ["Ti", 0.34, 0.8526, 0.6674], ["Ti", 0.5095, 0.1834, 0.6681], ["O", 0.6307, 0.8418, 0.9605], ["O", 0.8092, 0.9954, 0.6962], ["Ti", 0.6546, 0.9867, 0.936], ["O", 0.5432, 0.4582, 0.7699], ["O", 0.8158, 0.1377, 0.9585], ["O", 0.2581, 0.0651, 0.8549], ["O", 0.9939, 0.0028, 0.6464], ["Ti", 0.159, 0.756, 0.8875], ["Ti", 0.5348, 0.2993, 0.7895], ["O", 0.4424, 0.8402, 0.7623], ["Ti", 0.8348, 0.9546, 0.8766], ["Ti", 0.5934, 0.4421, 0.8691], ["Ti", 0.6788, 0.0451, 0.7076], ["Nd", 0.3676, 0.9906, 0.7405], ["O", 0.8281, 0.1876, 0.7989], ["O", 0.0686, 0.9792, 0.7941], ["O", 0.1746, 0.3553, 0.7949], ["O", 0.3627, 0.2124, 0.8074], ["O", 0.2977, 0.5112, 0.9105], ["O", 0.808, 0.655, 0.9578], ["Ti", 0.1612, 0.4795, 0.8178], ["Ti", 0.5613, 0.6619, 0.8363], ["O", 0.0149, 0.5065, 0.9616], ["O", 0.6668, 0.3408, 0.961], ["O", 0.1896, 0.8492, 0.6467], ["O", 0.3743, 0.1889, 0.6447], ["O", 0.8122, 0.66, 0.7564], ["O", 0.4966, 0.0198, 0.6465], ["Ti", 0.3019, 0.4623, 0.873], ["O", 0.7083, 0.8954, 0.9083], ["O", 0.9965, 0.4751, 0.8081], ["O", 0.482, 0.0018, 0.8577], ["O", 0.8347, 0.1662, 0.6447], ["O", 0.5102, 0.2162, 0.7549], ["O", 0.3444, 0.7098, 0.6469], ["O", 0.645, 0.7118, 0.7988], ["O", 0.7441, 0.4256, 0.7875], ["Ti", 0.7194, 0.5976, 0.7935], ["O", 0.513, 0.5681, 0.8761], ["O", 0.6864, 0.8551, 0.6438], ["O", 0.9797, 0.1159, 0.9031], ["O", 0.461, 0.1634, 0.9164], ["O", 0.0792, 0.7519, 0.8501], ["O", 0.5952, 0.2025, 0.8136], ["Nd", 0.9997, 0.7149, 0.6814], ["O", 0.778, 0.5454, 0.8719], ["Ti", 0.3801, 0.8154, 0.8351], ["Ti", 0.7929, 0.7751, 0.729], ["Nd", 0.1845, 0.0844, 0.9011], ["O", 0.6823, 0.1964, 0.6905], ["O", 0.9961, 0.3463, 0.9139], ["Ti", 0.8334, 0.004, 0.6575], ["O", 0.1964, 0.1243, 0.7396], ["O", 0.3139, 0.5732, 0.7305], ["O", 0.2746, 0.3473, 0.7035], ["O", 0.8684, 0.0973, 0.8534], ["O", 0.1853, 0.3217, 0.6471], ["O", 0.8661, 0.6829, 0.8184], ["O", 0.2522, 0.9193, 0.9071], ["Nd", 0.6946, 0.9508, 0.7837], ["Ti", 0.4083, 0.0989, 0.8345], ["O", 0.589, 0.441, 0.913], ["Ti", 0.8709, 0.3413, 0.6716], ["Ti", 0.0575, 0.9664, 0.7544], ["O", 0.973, 0.8688, 0.7132], ["O", 0.7321, 0.157, 0.901], ["O", 0.296, 0.7292, 0.8682], ["O", 0.1393, 0.8531, 0.7538]]}, "structure_after_r2scan": {"lattice_angstrom": [[9.567, 5.524, 0.0], [-9.567, 5.524, 0.0], [0.0, 0.0, 46.284]], "sites_fractional": [["Ga", 0.0016, 0.4998, 0.6072], ["Ga", 0.1695, 0.8364, 0.6064], ["Ga", 0.0033, 0.002, 0.6059], ["Ga", 0.169, 0.3321, 0.6087], ["Ga", 0.3355, 0.6711, 0.607], ["Ga", 0.3388, 0.1709, 0.6051], ["Ga", 0.5022, 0.5029, 0.6062], ["Ga", 0.6669, 0.834, 0.6046], ["Ga", 0.5013, 0.0035, 0.607], ["Ga", 0.6685, 0.3373, 0.6054], ["Ga", 0.8331, 0.6657, 0.606], ["Ga", 0.8354, 0.1717, 0.6046], ["N", 0.1672, 0.6678, 0.5931], ["N", 0.3347, 0.0017, 0.592], ["N", 0.1696, 0.1674, 0.5926], ["N", 0.3345, 0.5032, 0.5937], ["N", 0.5007, 0.8368, 0.5926], ["N", 0.503, 0.3381, 0.5915], ["N", 0.6689, 0.669, 0.5918], ["N", 0.8368, 0.0035, 0.592], ["N", 0.6667, 0.1688, 0.5923], ["N", 0.837, 0.5011, 0.592], ["N", 0.0012, 0.8341, 0.5931], ["N", 0.0048, 0.3356, 0.5925], ["Ga", 0.1665, 0.6665, 0.5507], ["Ga", 0.3336, 0.0001, 0.5502], ["Ga", 0.1671, 0.1672, 0.5504], ["Ga", 0.3332, 0.5003, 0.551], ["Ga", 0.4996, 0.8339, 0.5503], ["Ga", 0.5006, 0.3342, 0.5498], ["Ga", 0.6669, 0.6666, 0.55], ["Ga", 0.8341, 0.0007, 0.55], ["Ga", 0.6661, 0.1667, 0.5501], ["Ga", 0.8342, 0.5001, 0.5502], ["Ga", 0.0002, 0.8334, 0.5505], ["Ga", 0.0015, 0.3342, 0.5505], ["N", 0.0, 0.5, 0.5363], ["N", 0.1667, 0.8333, 0.5363], ["N", 0.0, 0.0, 0.5363], ["N", 0.1667, 0.3333, 0.5363], ["N", 0.3333, 0.6667, 0.5363], ["N", 0.3333, 0.1667, 0.5363], ["N", 0.5, 0.5, 0.5363], ["N", 0.6667, 0.8333, 0.5363], ["N", 0.5, 0.0, 0.5363], ["N", 0.6667, 0.3333, 0.5363], ["N", 0.8333, 0.6667, 0.5363], ["N", 0.8333, 0.1667, 0.5363], ["Ga", 0.0, 0.5, 0.494], ["Ga", 0.1667, 0.8333, 0.494], ["Ga", 0.0, 0.0, 0.494], ["Ga", 0.1667, 0.3333, 0.494], ["Ga", 0.3333, 0.6667, 0.494], ["Ga", 0.3333, 0.1667, 0.494], ["Ga", 0.5, 0.5, 0.494], ["Ga", 0.6667, 0.8333, 0.494], ["Ga", 0.5, 0.0, 0.494], ["Ga", 0.6667, 0.3333, 0.494], ["Ga", 0.8333, 0.6667, 0.494], ["Ga", 0.8333, 0.1667, 0.494], ["N", 0.1667, 0.6667, 0.4801], ["N", 0.3333, 1.0, 0.4801], ["N", 0.1667, 0.1667, 0.4801], ["N", 0.3333, 0.5, 0.4801], ["N", 0.5, 0.8333, 0.4801], ["N", 0.5, 0.3333, 0.4801], ["N", 0.6667, 0.6667, 0.4801], ["N", 0.8333, 1.0, 0.4801], ["N", 0.6667, 0.1667, 0.4801], ["N", 0.8333, 0.5, 0.4801], ["N", 0.0, 0.8333, 0.4801], ["N", 1.0, 0.3333, 0.4801], ["Ga", 0.1667, 0.6667, 0.4379], ["Ga", 0.3333, 1.0, 0.4379], ["Ga", 0.1667, 0.1667, 0.4379], ["Ga", 0.3333, 0.5, 0.4379], ["Ga", 0.5, 0.8333, 0.4379], ["Ga", 0.5, 0.3333, 0.4379], ["Ga", 0.6667, 0.6667, 0.4379], ["Ga", 0.8333, 1.0, 0.4379], ["Ga", 0.6667, 0.1667, 0.4379], ["Ga", 0.8333, 0.5, 0.4379], ["Ga", 0.0, 0.8333, 0.4379], ["Ga", 1.0, 0.3333, 0.4379], ["N", 0.0, 0.5, 0.424], ["N", 0.1667, 0.8333, 0.424], ["N", 0.0, 0.0, 0.424], ["N", 0.1667, 0.3333, 0.424], ["N", 0.3333, 0.6667, 0.424], ["N", 0.3333, 0.1667, 0.424], ["N", 0.5, 0.5, 0.424], ["N", 0.6667, 0.8333, 0.424], ["N", 0.5, 0.0, 0.424], ["N", 0.6667, 0.3333, 0.424], ["N", 0.8333, 0.6667, 0.424], ["N", 0.8333, 0.1667, 0.424], ["Ga", 0.0, 0.5, 0.3818], ["Ga", 0.1667, 0.8333, 0.3818], ["Ga", 0.0, 0.0, 0.3818], ["Ga", 0.1667, 0.3333, 0.3818], ["Ga", 0.3333, 0.6667, 0.3818], ["Ga", 0.3333, 0.1667, 0.3818], ["Ga", 0.5, 0.5, 0.3818], ["Ga", 0.6667, 0.8333, 0.3818], ["Ga", 0.5, 0.0, 0.3818], ["Ga", 0.6667, 0.3333, 0.3818], ["Ga", 0.8333, 0.6667, 0.3818], ["Ga", 0.8333, 0.1667, 0.3818], ["N", 0.1667, 0.6667, 0.3679], ["N", 0.3333, 1.0, 0.3679], ["N", 0.1667, 0.1667, 0.3679], ["N", 0.3333, 0.5, 0.3679], ["N", 0.5, 0.8333, 0.3679], ["N", 0.5, 0.3333, 0.3679], ["N", 0.6667, 0.6667, 0.3679], ["N", 0.8333, 1.0, 0.3679], ["N", 0.6667, 0.1667, 0.3679], ["N", 0.8333, 0.5, 0.3679], ["N", 0.0, 0.8333, 0.3679], ["N", 1.0, 0.3333, 0.3679], ["H", 0.3333, 1.0, 0.3459], ["H", 0.1667, 0.1667, 0.3459], ["H", 0.3333, 0.5, 0.3459], ["H", 0.5, 0.8333, 0.3459], ["H", 0.6667, 0.6667, 0.3459], ["H", 0.6667, 0.1667, 0.3459], ["H", 0.8333, 0.5, 0.3459], ["H", 0.0, 0.8333, 0.3459], ["H", 1.0, 0.3333, 0.3459], ["Ga", 0.9974, 0.498, 0.9993], ["Ga", 0.1697, 0.834, 0.0001], ["Ga", 0.0017, 0.002, 0.9988], ["Ga", 0.164, 0.3315, 0.9989], ["Ga", 0.3269, 0.6613, 0.9978], ["Ga", 0.3332, 0.1625, 0.0016], ["Ga", 0.4946, 0.4929, 0.0007], ["Ga", 0.6583, 0.8274, 0.0004], ["Ga", 0.4977, 0.9972, 0.0041], ["Ga", 0.6683, 0.3342, 0.0009], ["Ga", 0.8306, 0.6674, 0.9973], ["Ga", 0.8282, 0.1603, 0.0001], ["N", 0.164, 0.6639, 0.0134], ["N", 0.3326, 0.9987, 0.0161], ["N", 0.1683, 0.1683, 0.0136], ["N", 0.3293, 0.4968, 0.0133], ["N", 0.4922, 0.8258, 0.0145], ["N", 0.5004, 0.3307, 0.0147], ["N", 0.662, 0.6628, 0.0131], ["N", 0.8292, 0.9943, 0.0131], ["N", 0.6682, 0.1675, 0.0143], ["N", 0.8336, 0.502, 0.0133], ["N", 0.0003, 0.8343, 0.0122], ["N", 0.9949, 0.3282, 0.0131], ["Ga", 0.1668, 0.6664, 0.0556], ["Ga", 0.3326, 0.9998, 0.0572], ["Ga", 0.1669, 0.1674, 0.0558], ["Ga", 0.3325, 0.4998, 0.0556], ["Ga", 0.4983, 0.831, 0.0564], ["Ga", 0.5002, 0.3331, 0.0564], ["Ga", 0.6665, 0.666, 0.0555], ["Ga", 0.833, 0.9992, 0.0557], ["Ga", 0.6678, 0.1677, 0.0565], ["Ga", 0.834, 0.5011, 0.0555], ["Ga", 0.9999, 0.8334, 0.0551], ["Ga", 0.9995, 0.333, 0.0556], ["N", 0.0, 0.5, 0.0699], ["N", 0.1667, 0.8333, 0.0699], ["N", 0.0, 0.0, 0.0699], ["N", 0.1667, 0.3333, 0.0699], ["N", 0.3333, 0.6667, 0.0699], ["N", 0.3333, 0.1667, 0.0699], ["N", 0.5, 0.5, 0.0699], ["N", 0.6667, 0.8333, 0.0699], ["N", 0.5, 0.0, 0.0699], ["N", 0.6667, 0.3333, 0.0699], ["N", 0.8333, 0.6667, 0.0699], ["N", 0.8333, 0.1667, 0.0699], ["Ga", 0.0, 0.5, 0.1122], ["Ga", 0.1667, 0.8333, 0.1122], ["Ga", 0.0, 0.0, 0.1122], ["Ga", 0.1667, 0.3333, 0.1122], ["Ga", 0.3333, 0.6667, 0.1122], ["Ga", 0.3333, 0.1667, 0.1122], ["Ga", 0.5, 0.5, 0.1122], ["Ga", 0.6667, 0.8333, 0.1122], ["Ga", 0.5, 0.0, 0.1122], ["Ga", 0.6667, 0.3333, 0.1122], ["Ga", 0.8333, 0.6667, 0.1122], ["Ga", 0.8333, 0.1667, 0.1122], ["N", 0.1667, 0.6667, 0.1261], ["N", 0.3333, 1.0, 0.1261], ["N", 0.1667, 0.1667, 0.1261], ["N", 0.3333, 0.5, 0.1261], ["N", 0.5, 0.8333, 0.1261], ["N", 0.5, 0.3333, 0.1261], ["N", 0.6667, 0.6667, 0.1261], ["N", 0.8333, 1.0, 0.1261], ["N", 0.6667, 0.1667, 0.1261], ["N", 0.8333, 0.5, 0.1261], ["N", 0.0, 0.8333, 0.1261], ["N", 1.0, 0.3333, 0.1261], ["Ga", 0.1667, 0.6667, 0.1683], ["Ga", 0.3333, 1.0, 0.1683], ["Ga", 0.1667, 0.1667, 0.1683], ["Ga", 0.3333, 0.5, 0.1683], ["Ga", 0.5, 0.8333, 0.1683], ["Ga", 0.5, 0.3333, 0.1683], ["Ga", 0.6667, 0.6667, 0.1683], ["Ga", 0.8333, 1.0, 0.1683], ["Ga", 0.6667, 0.1667, 0.1683], ["Ga", 0.8333, 0.5, 0.1683], ["Ga", 0.0, 0.8333, 0.1683], ["Ga", 1.0, 0.3333, 0.1683], ["N", 0.0, 0.5, 0.1822], ["N", 0.1667, 0.8333, 0.1822], ["N", 0.0, 0.0, 0.1822], ["N", 0.1667, 0.3333, 0.1822], ["N", 0.3333, 0.6667, 0.1822], ["N", 0.3333, 0.1667, 0.1822], ["N", 0.5, 0.5, 0.1822], ["N", 0.6667, 0.8333, 0.1822], ["N", 0.5, 0.0, 0.1822], ["N", 0.6667, 0.3333, 0.1822], ["N", 0.8333, 0.6667, 0.1822], ["N", 0.8333, 0.1667, 0.1822], ["Ga", 0.0, 0.5, 0.2245], ["Ga", 0.1667, 0.8333, 0.2245], ["Ga", 0.0, 0.0, 0.2245], ["Ga", 0.1667, 0.3333, 0.2245], ["Ga", 0.3333, 0.6667, 0.2245], ["Ga", 0.3333, 0.1667, 0.2245], ["Ga", 0.5, 0.5, 0.2245], ["Ga", 0.6667, 0.8333, 0.2245], ["Ga", 0.5, 0.0, 0.2245], ["Ga", 0.6667, 0.3333, 0.2245], ["Ga", 0.8333, 0.6667, 0.2245], ["Ga", 0.8333, 0.1667, 0.2245], ["N", 0.1667, 0.6667, 0.2383], ["N", 0.3333, 1.0, 0.2383], ["N", 0.1667, 0.1667, 0.2383], ["N", 0.3333, 0.5, 0.2383], ["N", 0.5, 0.8333, 0.2383], ["N", 0.5, 0.3333, 0.2383], ["N", 0.6667, 0.6667, 0.2383], ["N", 0.8333, 1.0, 0.2383], ["N", 0.6667, 0.1667, 0.2383], ["N", 0.8333, 0.5, 0.2383], ["N", 0.0, 0.8333, 0.2383], ["N", 1.0, 0.3333, 0.2383], ["H", 0.3333, 1.0, 0.2603], ["H", 0.1667, 0.1667, 0.2603], ["H", 0.3333, 0.5, 0.2603], ["H", 0.5, 0.8333, 0.2603], ["H", 0.6667, 0.6667, 0.2603], ["H", 0.6667, 0.1667, 0.2603], ["H", 0.8333, 0.5, 0.2603], ["H", 0.0, 0.8333, 0.2603], ["H", 1.0, 0.3333, 0.2603], ["O", 0.8422, 0.3459, 0.8472], ["O", 0.5121, 0.9798, 0.9146], ["O", 0.4778, 0.8909, 0.702], ["Ti", 0.9131, 0.7465, 0.8591], ["Nd", 0.8576, 0.5499, 0.9261], ["Ti", 0.9825, 0.171, 0.9398], ["O", 0.715, 0.633, 0.6996], ["O", 0.9825, 0.9514, 0.8596], ["Ti", 0.9054, 0.2784, 0.8746], ["O", 0.9972, 0.4802, 0.6471], ["O", 0.3533, 0.0515, 0.6921], ["O", 0.3369, 0.9367, 0.8116], ["Nd", 0.1907, 0.1445, 0.679], ["Nd", 0.5185, 0.6274, 0.926], ["O", 0.361, 0.5382, 0.834], ["O", 0.6579, 0.0738, 0.7435], ["O", 0.6673, 0.341, 0.6455], ["Ti", 0.4427, 0.7487, 0.7309], ["O", 0.104, 0.3962, 0.8524], ["O", 0.4705, 0.4531, 0.961], ["O", 0.6025, 0.5061, 0.8285], ["O", 0.5475, 0.8282, 0.8287], ["O", 0.5363, 0.268, 0.864], ["O", 0.8728, 0.938, 0.7554], ["Ti", 0.5564, 0.1336, 0.8885], ["O", 0.7333, 0.7703, 0.8591], ["O", 0.9877, 0.7746, 0.8973], ["Nd", 0.0949, 0.743, 0.7985], ["Nd", 0.193, 0.4801, 0.6813], ["Nd", 0.3015, 0.364, 0.751], ["O", 0.8369, 0.4825, 0.6919], ["O", 0.8251, 0.6422, 0.6454], ["O", 0.2077, 0.7244, 0.6947], ["Ti", 0.5121, 0.3238, 0.943], ["O", 0.3035, 0.6216, 0.9582], ["O", 0.0209, 0.0551, 0.9607], ["Ti", 0.1457, 0.4971, 0.9363], ["Ti", 0.6596, 0.5087, 0.6665], ["Nd", 0.691, 0.4372, 0.731], ["O", 0.2555, 0.674, 0.8115], ["O", 0.1306, 0.3329, 0.9589], ["O", 0.3611, 0.1532, 0.9622], ["Ti", 0.3696, 0.9948, 0.9415], ["Ti", 0.8077, 0.3188, 0.8079], ["Nd", 0.136, 0.1471, 0.8247], ["O", 0.2407, 0.2723, 0.8735], ["O", 0.9641, 0.329, 0.6955], ["O", 0.6205, 0.7866, 0.7359], ["O", 0.2263, 0.8664, 0.9623], ["O", 0.5378, 0.3451, 0.691], ["O", 0.5309, 0.5159, 0.6455], ["O", 0.5185, 0.005, 0.9647], ["O", 0.0857, 0.5912, 0.9086], ["Ti", 0.3284, 0.8381, 0.667], ["Ti", 0.4985, 0.1813, 0.6688], ["O", 0.6161, 0.8203, 0.9607], ["O", 0.8006, 0.994, 0.6967], ["Ti", 0.6436, 0.972, 0.939], ["O", 0.5377, 0.4641, 0.7686], ["O", 0.8093, 0.124, 0.9576], ["O", 0.2569, 0.0611, 0.8524], ["O", 0.9913, 0.0045, 0.6469], ["Ti", 0.1593, 0.7474, 0.8867], ["Ti", 0.5344, 0.3065, 0.7874], ["O", 0.4271, 0.8331, 0.7618], ["Ti", 0.8216, 0.9497, 0.8784], ["Ti", 0.6049, 0.4549, 0.8685], ["Ti", 0.6649, 0.0406, 0.7076], ["Nd", 0.3677, 0.9973, 0.7401], ["O", 0.8207, 0.1748, 0.7974], ["O", 0.0728, 0.9663, 0.7941], ["O", 0.1743, 0.3477, 0.7935], ["O", 0.3626, 0.2171, 0.8061], ["O", 0.2915, 0.5137, 0.9083], ["O", 0.8172, 0.6671, 0.9585], ["Ti", 0.1589, 0.4785, 0.8151], ["Ti", 0.5581, 0.6589, 0.8356], ["O", 0.0014, 0.4975, 0.9594], ["O", 0.666, 0.3446, 0.9602], ["O", 0.1787, 0.8403, 0.6468], ["O", 0.3651, 0.1866, 0.6446], ["O", 0.8062, 0.6695, 0.7544], ["O", 0.4816, 0.0108, 0.6468], ["Ti", 0.2853, 0.4483, 0.8713], ["O", 0.6788, 0.8836, 0.9072], ["O", 0.001, 0.4761, 0.8013], ["O", 0.4883, 0.0153, 0.8569], ["O", 0.8315, 0.1665, 0.6451], ["O", 0.5099, 0.2251, 0.7529], ["O", 0.3343, 0.6966, 0.6473], ["O", 0.6472, 0.7168, 0.7985], ["O", 0.7435, 0.4323, 0.7837], ["Ti", 0.7251, 0.6062, 0.7923], ["O", 0.5002, 0.5504, 0.8754], ["O", 0.6831, 0.8573, 0.644], ["O", 0.9561, 0.0578, 0.9074], ["O", 0.4416, 0.1684, 0.9148], ["O", 0.0821, 0.7504, 0.8501], ["O", 0.5965, 0.2108, 0.8114], ["Nd", 0.995, 0.714, 0.6815], ["O", 0.7918, 0.557, 0.8729], ["Ti", 0.385, 0.8241, 0.8356], ["Ti", 0.7941, 0.792, 0.7272], ["Nd", 0.1581, 0.0453, 0.8964], ["O", 0.6679, 0.1889, 0.6895], ["O", 0.0098, 0.3204, 0.9116], ["Ti", 0.8295, 0.0053, 0.658], ["O", 0.209, 0.1155, 0.7421], ["O", 0.3206, 0.5665, 0.7287], ["O", 0.2297, 0.3209, 0.7053], ["O", 0.8472, 0.1043, 0.8595], ["O", 0.1791, 0.3198, 0.6475], ["O", 0.8734, 0.689, 0.8169], ["O", 0.2581, 0.9097, 0.9072], ["Nd", 0.6827, 0.9413, 0.7806], ["Ti", 0.4121, 0.1044, 0.8323], ["O", 0.5987, 0.452, 0.913], ["Ti", 0.8543, 0.3432, 0.6713], ["Ti", 0.0603, 0.9585, 0.7546], ["O", 0.9756, 0.8753, 0.7114], ["O", 0.7406, 0.2281, 0.8975], ["O", 0.3067, 0.7382, 0.8696], ["O", 0.1386, 0.8425, 0.7527]]}, "definitions": "The barrier for holes is the channel's valence edge less the insulator's, and that for electrons is the insulator's conduction edge less the channel's. By our own rule, the glass's valence edge passes over one filled level for every 20 anions, which in oxides usually puts it 0.2 to 0.7 eV under the highest, and with nitrogen can put it further. Its conduction edge passes over up to as many empty levels that are spread over fewer than ten atoms.", "run_times": ["r²SCAN and HSE06 on the channel's crystal in our DFT code (4 atoms): 11 s on 16 vCPUs (Intel Xeon).", "melt, quench and vibrations of the glass with PET-MAD, 6 runs (97 atoms): 1,453 to 2,332 s each on 4 vCPUs (AMD EPYC).", "r²SCAN relaxation of the glass in our DFT code, 6 runs (97 atoms): 340 to 1,098 s each on 16 vCPUs (Intel Xeon).", "levels of the glass in our DFT code, once with HSE06 and twice with dielectric-dependent PBE0, 6 runs (97 atoms): 421 to 901 s each on 16 vCPUs (Intel Xeon).", "melt and quench of the insulator on the channel with PET-MAD, 10 runs (291 atoms): 588 to 1,974 s each on 16 vCPUs (AMD EPYC, Intel Xeon).", "r²SCAN relaxation of the stack in our DFT code, 10 runs (381 atoms): 608 to 1,703 s each on 16 vCPUs (Intel Xeon)."]}